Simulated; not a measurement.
{"formula": "AgSbTe2", "space_group": "R-3m", "property": "Seebeck coefficient against doping and temperature", "of": {"carriers": "electrons"}, "method": {"name": "Boltzmann equation at a constant relaxation time, on r²SCAN's bands with spin–orbit coupling and without rVV10", "program": "The DFT code and BoltzTraP2 26.3.1", "known_error": "In our tests on six undoped semimetals at 300 K, it had the wrong sign in four, and missed the measured coefficients by 9 to 177 μV/K. In later tests with the DFT code on ScAs and WSi₂, whose bands overlap by over 1 eV, it had the right signs, and missed their small coefficients by up to 7 μV/K. Our only test on a doped crystal whose bands overlap by over 0.1 eV in r²SCAN was Cu₃SbSe₄, which is really a semiconductor, and there it missed measured coefficients by up to 340 μV/K."}, "notes": ["BoltzTraP2 interpolated the bands from 809 k-points that symmetry leaves distinct, and misses further points near the edges by about 2 meV.", "Each mass is that of one parabolic band with as many electrons and the same conductivity or Seebeck coefficient. Those are of the electrons alone, and count the undoped crystal's own among them.", "The values without an axis are for grains of all orientations side by side.", "While one sign of carrier conducts, the coefficient depends on how the relaxation time changes with energy, and not on its length. The second set of values has scattering in proportion to the density of states, which in doped crystals missed measurements by more, nearly always falling short, and sometimes had the wrong sign. Among undoped semimetals it had the measured sign in CoSi, NbP, NbAs, TaAs and ScAs, but on r²SCAN's bands not in Fe₂VAl.", "Doping only moves the Fermi level in the static crystal's bands, which is crude at 10²¹ per cm³. Phonon drag and polarons are left out, and whether the crystal can be so doped or so heated isn't calculated.", "The remaining notes are on the crystal's structure and ground state.", "r²SCAN+rVV10 puts Cu's and Ag's filled d levels too high, so such a compound's gap is typically 0.6 to 1.1 eV too narrow, and can close."], "caution": "Some of these results are doubtful; see the notes after them.", "structure": {"cell": {"a": 4.314, "c": 20.698}, "sites": [["Ag", "3a", 0, 0, 0], ["Sb", "3b", 0, 0, 0.5], ["Te", "6c", 0, 0, 0.2541]], "relaxed_in": "r²SCAN+rVV10", "starting_structure": "a calculated one from the Materials Project"}, "values": {"net_doping_per_cm3": [1e+18, 1e+19, 1e+20, 1e+21], "seebeck_coefficient_microvolt_per_K": {"300 K": [21, 21, 19, -20], "600 K": [23, 23, 20, -31], "900 K": [16, 16, 12, -38]}, "seebeck_coefficient_with_scattering_by_density_of_states_microvolt_per_K": {"300 K": [-13, -13, -19, -26], "600 K": [-27, -27, -32, -38], "900 K": [-30, -30, -34, -42]}, "seebeck_coefficient_by_axis_microvolt_per_K": {"a": {"300 K": [25, 25, 23, -19], "600 K": [30, 29, 26, -29], "900 K": [24, 23, 19, -35]}, "c": {"300 K": [13, 13, 11, -21], "600 K": [11, 10, 7, -34], "900 K": [2, 1, -3, -43]}}, "conductivity_over_relaxation_time_1e18_per_ohm_m_s": {"300 K": [150, 150, 140, 150], "600 K": [160, 160, 150, 160], "900 K": [170, 170, 170, 190]}, "conductivity_over_relaxation_time_by_axis_1e18_per_ohm_m_s": {"a": {"300 K": [150, 150, 140, 140], "600 K": [160, 160, 150, 160], "900 K": [170, 170, 170, 180]}, "c": {"300 K": [150, 150, 150, 170], "600 K": [160, 160, 160, 180], "900 K": [170, 170, 170, 200]}}, "undoped_seebeck_coefficient_microvolt_per_K": {"300 K": 21, "600 K": 23, "900 K": 16}, "undoped_seebeck_coefficient_with_scattering_by_density_of_states_microvolt_per_K": {"300 K": -13, "600 K": -27, "900 K": -30}, "undoped_seebeck_coefficient_by_axis_microvolt_per_K": {"a": {"300 K": 25, "600 K": 30, "900 K": 24}, "c": {"300 K": 13, "600 K": 11, "900 K": 2}}, "undoped_conductivity_over_relaxation_time_1e18_per_ohm_m_s": {"300 K": 150, "600 K": 160, "900 K": 170}, "undoped_conductivity_over_relaxation_time_by_axis_1e18_per_ohm_m_s": {"a": {"300 K": 150, "600 K": 160, "900 K": 170}, "c": {"300 K": 150, "600 K": 160, "900 K": 170}}, "undoped_carriers_of_each_sign_per_cm3": {"300 K": 5e+20, "600 K": 5.6e+20, "900 K": 6.4e+20}, "fermi_level_above_the_conduction_band_bottom_eV": {"300 K": [0.28, 0.28, 0.29, 0.43], "600 K": [0.29, 0.29, 0.3, 0.44], "900 K": [0.3, 0.3, 0.32, 0.44]}, "conductivity_mass_in_electron_masses": {"300 K": [0.18, 0.18, 0.18, 0.2], "600 K": [0.19, 0.19, 0.19, 0.2], "900 K": [0.19, 0.19, 0.19, 0.2]}, "seebeck_mass_in_electron_masses": {"300 K": [0.81, 0.81, 0.82, 0.91], "600 K": [0.84, 0.84, 0.85, 0.96], "900 K": [0.89, 0.89, 0.9, 1.0]}, "highest_power_factor_over_relaxation_time_1e10_W_per_m_K2_s": {"300 K": 6.0, "600 K": 16, "900 K": 26}, "doping_at_that_power_factor_per_cm3": {"300 K": 1e+21, "600 K": 1e+21, "900 K": 1e+21}, "seebeck_coefficient_at_that_power_factor_microvolt_per_K": {"300 K": -20, "600 K": -31, "900 K": -38}, "overlap_of_these_bands_eV": 0.45}, "ground_state": {"method": "r²SCAN+rVV10", "program": "dft", "energy_above_hull_meV_per_atom": 11, "magnetic_order": "none"}, "notes_on_the_results": {"notes": ["The undoped crystal's own electrons and holes change the coefficient by 10 μV/K or more up to 10²⁰ per cm³ at 300 K, up to 10²¹ at 600 K and up to 10²¹ at 900 K, and the second set's often at heavier doping and lower temperature too. Those values, of which some even have their sign reversed, hang on the overlap, and on giving electrons and holes the same relaxation time. r²SCAN can close a real gap. HSE06 gives these bands no gap.", "The bands have an overlap of 0.45 eV, against an overlap of 0.44 eV without spin–orbit coupling. A narrow gap or an overlap can change much with the method, and these results with it.", "Within 0.3 eV of their bottom, the conduction bands have minima at a point near k = (0.23, 0.23, 1.5) (6 valleys) and at the zone-boundary point k = (0.5, 0, 0.5) (3 valleys, 0.02 eV higher). Here k is in the reciprocal axes of the conventional cell. Valleys with a barrier of under 15 meV between them count as one.", "If the real crystal has a gap, even HSE06 may leave it too narrow or closed, since the structure was relaxed without one, which can move the bonds that set it.", "The undoped values hang on the overlap, and the coefficient above all on the assumption that electrons and holes have the same relaxation time. At 300, 600 and 900 K the two sets disagree even in its sign, so the bands alone don't settle it.", "The highest power factor is sought among the dopings of 10¹⁷ to 10²¹ per cm³ that give the coefficient the carriers' own sign, and leave the Fermi level within 0.5 eV of the overlap. At 300, 600 and 900 K it is still rising at one of those limits. At 300, 600 and 900 K its coefficient is under 100 μV/K in size, so the carriers' own conduction of heat would leave a poor thermoelectric."]}, "run_times": {"this_property": ["r²SCAN single point, 2 runs (4 atoms): 5 s (108 k-points) and 16 s (2,048 k-points) on 4 vCPUs (AMD EPYC).", "r²SCAN single point with band energies, 3 runs (4 atoms, 500 k-points): from 8 s (bands at 37 k-points) to 13 s (bands at 213 k-points) on 4 vCPUs (AMD EPYC), summing to 29 s.", "r²SCAN single point with band energies (4 atoms, 500 k-points, bands at 664 k-points): 10 s on 16 vCPUs (AMD EPYC).", "r²SCAN+SOC single point with band energies, 4 runs (4 atoms, 500 k-points): from 9 s (bands at 48 k-points) to 22 s (bands at 262 k-points) on 16 vCPUs (AMD EPYC), summing to 68 s.", "BoltzTraP2, band interpolation and Boltzmann transport (4 atoms, 6 bands, 809 irreducible k-points): 29 s on 4 vCPUs (AMD EPYC).", "BoltzTraP2, band interpolation and search for valleys (4 atoms, 6 bands, 809 irreducible k-points): 25 s on 4 vCPUs (AMD EPYC).", "Together these used 28 vCPU-minutes."]}}